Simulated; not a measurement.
{"material": "Os(0001) on WB(112) (α-MoB structure)", "family": "metal films on borides", "design": {"metal": "Os(0001)", "substrate": "WB(112)"}, "interface": "Os(0001) on WB(112) (α-MoB structure)", "metal_structure": "hcp", "model": "A clean film on a clean face, at 0 K. It is strained to a common cell with at least six of its atoms to a layer, and never to a smaller one or a multiple of that, even where the two lattices match, so it usually meets the face at many different sites. The work of adhesion is the work to part them, or twice the metal's surface energy if that is less. The contact angle follows from it by the Young–Dupré equation.", "method": "r²SCAN+rVV10 with PAW at 450 eV, in the DFT code. The learned potential PET-MAD searched for the face's reconstruction and the film's placing, and DFT relaxed the lowest that it found, with the ceramic's lower half held and the film's outer layers rigid. There is no dipole correction. Each material's crystal and surface energy, and an insulator's band edges, were calculated once beforehand, and aren't among this design's timed runs.", "check_against_measurements": {"summary": "The work of adhesion was compared with published wetting, mostly read at second hand (Samsonov 1973, Passerone 2006 and 2007, and others). Nearly all is of liquid drops, whose works were divided by 0.78, the median ratio of the liquids' measured tensions to the calculated surface energies. On 18 pairs, changes were 1.21 J/m² off, against 1.36 for predicting none. All 18 were calculated to wet fully, though 13 were measured at over 90°, perhaps on oxidised faces. Each value is then twice the metal's surface energy, whatever the substrate. With one disputed pair, Cu on TiB₂, the method is no better than predicting no change. The height is unchecked. Those pairs are all on TiB₂, ZrB₂ and HfB₂, so the other borides are unchecked, as are films of Sb, Bi and compounds.", "properties": {"work of adhesion": {"bar": "missed, with an error in a change of 1.21 J/m² where at most 0.45 was allowed, and 55% of signs right where 80% were needed", "least_change_taken_as_resolved": "1.3 J/m²"}}}, "work_of_adhesion_J_per_m2": 5.18, "work_to_part_J_per_m2": 5.18, "work_to_part_before_sides_relax_J_per_m2": 6.32, "work_to_part_by_PET_MAD_J_per_m2": 4.44, "given_back_as_sides_relax_J_per_m2": {"film": 0.57, "ceramic": 0.57}, "contact_angle_degrees": 65, "metal_surface_energy_J_per_m2": 3.64, "ceramic_surface_energy_mean_of_both_faces_J_per_m2": 2.81, "first_layer_above_highest_ceramic_atom_angstrom": 1.7, "first_layer_to_nearest_ceramic_atom": {"Os–B": {"least_angstrom": 2.1, "mean_angstrom": 2.38, "film_atoms": 6, "film_atoms_near_the_least": 4, "near_means_within_angstrom": 0.35}, "Os–W": {"least_angstrom": 2.54, "mean_angstrom": 2.67, "film_atoms": 6, "film_atoms_near_the_least": 6, "near_means_within_angstrom": 0.35}}, "in_the_top_angstrom_of_a_cell_of_the_bare_face": "4 B and 4 W", "area_angstrom2": 38.5, "film_principal_strains": [0.0644, -0.0659], "angle_as_laid_between_film_shortest_in_plane_bond_and_face_shortest_repeat_degrees": 33.3, "k_mesh": [6, 3, 1], "crystals": ["WB is indexed in I41/amd, with a = 3.124 Å, c = 16.869 Å, as DFT relaxed it. It started from the Crystallography Open Database's entry 9008954, which PET-MAD relaxed first."], "structure_relaxed_by_PET_MAD": {"cell_angstrom": [[4.417, 0.0, 0.0], [0.0, 8.719, 0.0], [0.0, 0.0, 26.589]], "elements": ["B", "B", "W", "W", "W", "W", "B", "B", "B", "B", "W", "W", "W", "W", "B", "B", "B", "B", "W", "W", "W", "W", "B", "B", "B", "B", "W", "W", "W", "W", "B", "B", "Os", "Os", "Os", "Os", "Os", "Os", "Os", "Os", "Os", "Os", "Os", "Os", "Os", "Os", "Os", "Os", "Os", "Os", "Os", "Os", "Os", "Os", "Os", "Os"], "positions_angstrom": [[3.302, 6.413, 5.5], [0.013, 2.053, 5.5], [2.204, 2.634, 5.838], [1.11, 6.994, 5.838], [3.298, 0.02, 6.148], [0.016, 4.379, 6.148], [2.252, 5.002, 5.744], [1.062, 0.642, 5.743], [1.091, 5.796, 7.663], [2.222, 1.437, 7.663], [0.025, 2.096, 7.854], [3.288, 6.456, 7.854], [1.104, 8.185, 8.246], [2.209, 3.826, 8.246], [0.0, 4.491, 8.42], [3.313, 0.132, 8.42], [3.3, 5.244, 9.798], [0.01, 0.883, 9.806], [2.227, 1.565, 9.957], [1.077, 5.921, 9.947], [3.283, 7.652, 10.429], [0.027, 3.289, 10.402], [2.222, 3.981, 10.562], [1.088, 8.331, 10.571], [1.125, 4.702, 11.985], [2.223, 0.317, 11.946], [0.034, 0.999, 12.136], [3.3, 5.384, 12.121], [1.073, 7.052, 12.437], [2.248, 2.729, 12.442], [0.065, 3.488, 12.734], [3.28, 7.729, 12.825], [4.568, 8.187, 14.667], [6.842, 6.647, 14.644], [4.563, 11.054, 14.508], [6.764, 9.399, 14.142], [4.613, 13.955, 14.568], [6.811, 12.649, 14.693], [5.327, 9.652, 16.738], [7.494, 8.191, 16.771], [5.298, 12.517, 16.773], [7.508, 11.06, 16.726], [5.302, 6.712, 16.772], [7.532, 13.999, 16.804], [4.613, 8.173, 18.933], [6.822, 6.72, 18.933], [4.613, 11.079, 18.933], [6.822, 9.626, 18.933], [4.613, 13.985, 18.933], [6.822, 12.532, 18.933], [5.349, 9.626, 21.089], [7.558, 8.173, 21.089], [5.349, 12.532, 21.089], [7.558, 11.079, 21.089], [5.349, 6.72, 21.089], [7.558, 13.985, 21.089]]}, "structure_relaxed_by_DFT": {"cell_angstrom": [[4.417, 0.0, 0.0], [0.0, 8.719, 0.0], [0.0, 0.0, 26.589]], "elements": ["B", "B", "W", "W", "W", "W", "B", "B", "B", "B", "W", "W", "W", "W", "B", "B", "B", "B", "W", "W", "W", "W", "B", "B", "B", "B", "W", "W", "W", "W", "B", "B", "Os", "Os", "Os", "Os", "Os", "Os", "Os", "Os", "Os", "Os", "Os", "Os", "Os", "Os", "Os", "Os", "Os", "Os", "Os", "Os", "Os", "Os", "Os", "Os"], "positions_angstrom": [[3.302, 6.413, 5.5], [0.013, 2.053, 5.5], [2.204, 2.634, 5.838], [1.11, 6.994, 5.838], [3.298, 0.02, 6.148], [0.016, 4.379, 6.148], [2.252, 5.002, 5.744], [1.062, 0.642, 5.743], [1.091, 5.796, 7.663], [2.222, 1.437, 7.663], [0.025, 2.096, 7.854], [3.288, 6.456, 7.854], [1.104, 8.185, 8.246], [2.209, 3.826, 8.246], [0.0, 4.491, 8.42], [3.313, 0.132, 8.42], [3.307, 5.237, 9.796], [0.005, 0.884, 9.802], [2.224, 1.56, 9.951], [1.084, 5.914, 9.936], [3.29, 7.643, 10.419], [0.018, 3.272, 10.407], [2.22, 3.962, 10.548], [1.091, 8.319, 10.551], [1.122, 4.702, 11.974], [2.218, 0.313, 11.954], [0.023, 1.005, 12.135], [3.304, 5.366, 12.102], [1.069, 7.062, 12.429], [2.25, 2.718, 12.458], [0.046, 3.499, 12.757], [3.282, 7.73, 12.842], [4.576, 8.162, 14.657], [6.848, 6.624, 14.618], [4.595, 11.063, 14.508], [6.759, 9.407, 14.203], [4.617, 13.924, 14.573], [6.819, 12.662, 14.68], [5.331, 9.625, 16.716], [7.506, 8.165, 16.753], [5.319, 12.504, 16.741], [7.516, 11.06, 16.716], [5.32, 6.71, 16.755], [7.549, 13.983, 16.791], [4.632, 8.16, 18.88], [6.84, 6.707, 18.88], [4.632, 11.067, 18.88], [6.84, 9.614, 18.88], [4.632, 13.973, 18.88], [6.84, 12.52, 18.88], [5.368, 9.614, 21.035], [7.577, 8.161, 21.035], [5.368, 12.52, 21.035], [7.577, 11.067, 21.035], [5.368, 6.707, 21.035], [7.577, 13.973, 21.035]]}, "run_times": ["search of a film's placings with PET-MAD (56 atoms): 63 s on 16 vCPUs (Intel Xeon).", "r²SCAN+rVV10 relaxation of a slab, 5 runs (24 to 56 atoms): 46 to 162 s each on 16 vCPUs (AMD EPYC, Intel Xeon)."]}